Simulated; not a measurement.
{"formula": "K4LaAc3Se8", "space_group": "R-3m", "property": "relaxed structure and formation energy", "method": {"name": "r²SCAN+rVV10", "program": "dft", "known_error": "On compounds with a large volume per atom in our tests, it missed measured formation enthalpies by 0.06 eV per atom and volumes by 1.7% on average."}, "notes": ["A learned potential took the relaxation's first steps, and DFT finished it. No distortion of lower symmetry was looked for, except any that an order of spins or orbitals brings, so the crystal may be unstable against one.", "The values with spin–orbit coupling rest on a further run, with no atom moved. All the others leave it out.", "The hull is built from a list of measured and predicted phases of these elements, in the same method. Most of those were relaxed by a learned potential and then loosely by DFT, which in a few left the potential's cell as it was.", "A label such as K1 counts that element's sites, in the structure's order.", "The formation energy is relative to bcc K, double hcp La, fcc Ac and trigonal Se.", "Our list of phases has no other structure of this formula, so none was compared.", "Actinium has no stable isotope, so this crystal is radioactive.", "The gap in r²SCAN+rVV10 is typically 20 to 30% too narrow, by our tests.", "With spin–orbit coupling a gap in r²SCAN+rVV10 is usually too narrow, so it needn't be nearer the real one than the gap without."], "caution": "Some of these results are doubtful; see the notes after them.", "values": {"formation_energy_eV_per_atom": -2.094, "energy_above_hull_meV_per_atom": 2, "cohesive_energy_eV_per_atom": 4.66, "band_gap_eV": 2.73, "density_g_per_cm3": 4.99, "volume_Å3_per_atom": 33.44, "magnetic_order": "none", "formation_energy_with_spin_orbit_eV_per_atom": -2.092, "band_gap_with_spin_orbit_eV": 2.58, "dimensions_of_bonding": 3, "is_polar": false, "nearest_neighbours_Å": {"La–Se": 3.05, "Ac–Se": 3.11, "K–Se": 3.34}, "neighbours": {"K1": "6 Se at 3.40 Å [KSe₆ octahedron, angles 85 to 95°]", "K2": "6 Se at 3.34 Å [KSe₆ octahedron, angles 83 to 97°]", "La": "6 Se at 3.05 Å [LaSe₆ octahedron, angles 87 to 93°]", "Ac": "6 Se (2 at 3.11 and 4 at 3.12 Å) [AcSe₆ octahedron, angles 85 to 95°]", "Se1": "3 Ac at 3.11 Å and 3 K at 3.34 Å", "Se2": "1 La at 3.05 Å, 2 Ac at 3.12 Å and 3 K (2 at 3.34 and 1 at 3.40 Å)"}, "lowest_mixture_of_other_formulas": [{"formula": "KAcSe2", "space_group": "R-3m", "share_of_atoms": 0.75, "formation_energy_eV_per_atom": -2.096, "structure_is_by_analogy": true}, {"formula": "KLaSe2", "space_group": "R-3m", "share_of_atoms": 0.25, "formation_energy_eV_per_atom": -2.097, "structure_is_by_analogy": true}], "energy_above_that_mixture_meV_per_atom": 2}, "structure": {"cell": {"a": 9.037, "c": 22.692}, "sites": [["K", "3a", 0, 0, 0], ["K", "9e", 0.5, 0, 0], ["La", "3b", 0, 0, 0.5], ["Ac", "9d", 0.5, 0, 0.5], ["Se", "6c", 0, 0, 0.2412], ["Se", "18h", 0.1634, 0.8366, 0.5732]], "relaxed_in": "r²SCAN+rVV10", "before_relaxation": {"source": "a calculated one from the Alexandria database", "space_group": "R-3m", "cell": {"a": 9.103, "c": 23.131}, "sites": [["K", "3a", 0, 0, 0], ["K", "9e", 0.5, 0, 0], ["La", "3b", 0, 0, 0.5], ["Ac", "9d", 0.5, 0, 0.5], ["Se", "6c", 0, 0, 0.2397], ["Se", "18h", 0.1634, 0.8366, 0.5716]]}}, "notes_on_the_results": {"notes": ["Through its 6 Se, La shares edges with 6 Ac. Through its 6 Se, Ac shares edges with 2 La and 4 Ac. That count leaves out K.", "No moments survive from a start with parallel spins.", "Whether the band gap is direct is left open, since the calculated cell is nearly 4 copies of a smaller one, whose bands it folds together."]}, "run_times": {"relaxation_and_ground_state": ["The learned potential PET-MAD, first guess at the structure, which DFT may not use (16 atoms): 15 s on 4 vCPUs (AMD EPYC).", "r²SCAN+rVV10 single point, 3 runs (16 atoms): from 63 s (16 k-points) to 1.9 min (16 k-points, spin-polarised) on 4 vCPUs (Intel Xeon), summing to 4.7 min.", "r²SCAN+rVV10 relaxation (16 atoms, 16 k-points, 5 steps): 3.3 min on 4 vCPUs (Intel Xeon).", "r²SCAN+rVV10 single point with band energies (16 atoms, 16 k-points, bands at 35 k-points): 32 s on 16 vCPUs (Intel Xeon).", "r²SCAN+rVV10 single point with band energies (16 atoms, 16 k-points, bands at 3 k-points): 57 s on 4 vCPUs (Intel Xeon).", "r²SCAN+rVV10+SOC single point with band energies, 2 runs (16 atoms, 16 k-points): 2.5 min (bands at 9 k-points) and 9.8 min (with a search for the band edges over many further k-points) on 16 vCPUs (Intel Xeon).", "Together these used 4.0 vCPU-hours."]}}